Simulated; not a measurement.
{"step": "Pt(CH3)2(cod)* → Pt(CH3)(cod)* + CH3*", "abbreviations": {"cod": "1,5-cyclooctadiene, C8H12"}, "face": "PtSi(011)", "about": "Part of a network of reactions for the thermal atomic layer deposition of PtSi on itself. The slab was cut from the crystal at rev-vdW-DF2's lattice (a = 5.657, b = 3.626, c = 5.967 Å), and is 8.2 Å thick, with its lowest 50% of atoms held and Si outermost. In rev-vdW-DF2 it had the lowest surface energy of 37 endings of 9 low-index faces that aren't polar, each in its smallest cell, at chemical potentials midway between those of the film's equilibria with its two neighbouring solids. In rev-vdW-DF2's tests of this slab with Cl, CO and an adatom, a finer k-mesh than the energies' moved an energy of adsorption by up to 0.02 eV (1.4%), and more held layers by 0.11 eV (9.7%), where the percentages are of those energies' mean size.", "method": "Plane-wave PAW DFT in our DFT code. rev-vdW-DF2 made the structures and vibrations, from starts that learned potentials proposed, and r²SCAN+rVV10, optB88-vdW and RPBE are single points on those structures. optB88-vdW is close kin to rev-vdW-DF2, so their agreement shows little, and RPBE has no dispersion, so it binds large fragments too weakly. A star marks what is adsorbed. Each fragment is alone in its cell on a clean face, where a film that grows is crowded and rough. Energies are electronic, with no zero-point energy unless they say so. The slab is Pt48Si48, with its lowest 48 atoms held, in a cell of 1.58 nm² by 27.5 Å, with a dipole correction. Its k-mesh is 2×2 shifted for structures and 2×2 shifted for energies, which are extrapolated from a Gaussian smearing of 0.2 eV. Each energy had a search for lower electronic states. rev-vdW-DF2's also tested for a magnet, and the other methods have spin only where it found one. Wavenumbers are with the slab held still, so by the reduced mass the stretch of a bond to one of its atoms is too low, by up to about half where that atom is much the lighter. Reactants and products are each at their lowest found, and apart, from runs that aren't among those timed here. For a metal complex that any cycle doses, a whole silane, H2, O2, O3 and N2O, that is only among the forms in which it lands from the gas. Free molecules and solids were relaxed in rev-vdW-DF2 too, in cells and meshes of their own, and each method has one cutoff for them and the slab. Atoms count as bonded within 1.22 times the sum of their covalent radii plus 0.1 Å, and hollows of different stacking aren't told apart.", "search": "The learned potential PET-MAD began 18 scans and 40 guesses with the bonds half made, and refined the lowest, which it also tried at 24 other places. Another learned potential climbed from 32 copies of the lowest tops. DFT tried 4 of the lowest paths, and a lower one may exist. Moves between sites and conformers are taken to be faster than the step. One calculator jumped between all these structures, which is the likely cause of any warning on its trajectory's energy.", "known_errors": ["Against 15 barriers of small molecules on Ru, Rh, Ir and NiAl, derived from measurements (three are those of functionals that match molecular beams, one of them RPBE), the mean absolute error was 0.41 eV (46% of the mean size) in rev-vdW-DF2, 0.50 (55%) in r²SCAN+rVV10, 0.35 (39%) in optB88-vdW and 0.16 (18%) in RPBE. On average rev-vdW-DF2 put the 7 from the gas 0.56 eV (77%) too low, the 5 splittings on the surface 0.29 eV (31%) too low and the 3 recombinations 0.28 eV (22%) too high. In rev-vdW-DF2, 29 differences between them of over 0.2 eV (0.87 on average) were 58% off, and 86% had the right sign. So rev-vdW-DF2 missed our pass mark (0.2 eV and 25%, with differences under 50% off and 85% right in sign). RPBE met it. Trends between faces are barely tested. No measured case had a halogen, a precursor or a large ligand, or was on Mo or a silicide.", "In all 26 whole reactions that were checked against tabulated enthalpies (of metal halides, carbonyls and RuO₄), all four methods put the way from the gaseous precursor to the film too far uphill, by a mean 1.6 to 1.9 eV a molecule (47% to 57% of the mean size). Their spread doesn't show this error, and how it's shared among the steps is unknown.", "A random 162 steps were searched again on PET-MAD alone, about three times as hard and from another seed. In rev-vdW-DF2 its top was over 0.1 eV lower (about 14% of a typical barrier) in 24, and that much higher in 11. Only 10 of the lower ones were converged saddles that lead to the products, and those were at most 0.5 eV lower.", "As a test of the program alone, VASP made r²SCAN+rVV10 single points on the same structures for 1099 steps of smaller fragments without spin. Its barriers differed from our DFT code's by a mean 0.004 eV (0.6% of their mean size), and by at most 0.03."], "outcome": "The top is a saddle that was converged on DFT's forces, with a negative curvature along its mode. DFT relaxations from its two sides gave the structures before and after it. Those could stop at 0.05 eV/Å, so either may be a shelf and no true minimum. It's the highest point of a path of several stages, not all of which DFT followed. The reactants are still whole on both sides of this saddle, so it only changes how they're bound. This stage only stretches the bond past its limit, and the step then ends over a later saddle, 0.08 eV lower in rev-vdW-DF2.", "top_above_the_reactants_eV": {"rev-vdW-DF2": 0.39, "r²SCAN+rVV10": 0.42, "optB88-vdW": 0.44, "RPBE": 0.42, "range": "0.05 eV, 12% of their mean size (0.05 eV without RPBE)"}, "top_above_the_free_molecule_eV": {"rev-vdW-DF2": -1.63, "r²SCAN+rVV10": -2.07, "optB88-vdW": -1.69, "RPBE": 0.2, "range": "2.27 eV, 162% of their mean size (0.44 eV without RPBE)", "signs": "differ, but only by RPBE's"}, "reaction_energy_eV": {"rev-vdW-DF2": -1.43, "r²SCAN+rVV10": -1.63, "optB88-vdW": -1.37, "RPBE": -1.61, "range": "0.26 eV, 17% of their mean size (0.26 eV without RPBE)", "signs": "agree"}, "rates": {"about": "By transition-state theory, at kT/h over the highest in free energy of the top and the two sides, with no tunnelling, diffusion or count of equivalent paths. Where two fragments meet, a constant is per site, and is to be multiplied by both coverages. The adsorbate's atoms vibrate harmonically on a rigid slab, with imaginary modes and those under 50 cm⁻¹ raised to that, which understates the entropy of what is loosely bound.", "°C": [200, 300, 400], "forward": {"rev-vdW-DF2_zero_point_change_to_the_top_eV": -0.01, "rev-vdW-DF2_prefactor_over_the_top_at_300_°C_per_s": "3.9e+12", "log10_rate_constant_per_s": {"rev-vdW-DF2": [8.4, 9.2, 9.7], "r²SCAN+rVV10": [8.1, 8.9, 9.5], "optB88-vdW": [8.0, 8.8, 9.4], "RPBE": [8.1, 8.9, 9.5], "range": [0.4, 0.4, 0.3], "range_without_RPBE": [0.4, 0.4, 0.3]}}, "backward": {"rev-vdW-DF2_zero_point_change_to_the_top_eV": -0.01, "rev-vdW-DF2_prefactor_over_the_top_at_300_°C_per_s": "2.3e+12", "log10_rate_constant_per_s": {"rev-vdW-DF2": [-6.9, -3.5, -1.2], "r²SCAN+rVV10": [-9.3, -5.5, -2.9], "optB88-vdW": [-6.8, -3.4, -1.1], "RPBE": [-9.2, -5.4, -2.8], "range": [2.5, 2.1, 1.8], "range_without_RPBE": [2.5, 2.1, 1.8]}}, "from_the_gas": {"about": "Of an ideal gas that is trapped at every collision, and then either leaves or takes this step, on 15 sites a nm².", "collisions_per_site_and_s_at_10_Pa": [4400.0, 4000.0, 3700.0], "log10_chance_per_collision": {"rev-vdW-DF2": [0.0, 0.0, 0.0], "r²SCAN+rVV10": [0.0, 0.0, 0.0], "optB88-vdW": [0.0, 0.0, 0.0], "RPBE": [-8.6, -8.1, -7.7], "range": [8.6, 8.1, 7.7], "range_without_RPBE": [0.0, 0.0, 0.0]}}}, "in_rev-vdW-DF2": {"apart": {"Pt(CH3)2(cod)*": "Pt to 1 Si; C to 1 Si", "Pt(CH3)(cod)*": "Pt to 1 Pt and 1 Si; C to 1 Si", "CH3*": "C to 1 Si"}, "along_the_path": {"before": {"eV_against_the_top_on_the_structures_mesh": -0.39, "parting_Pt1–C6_Å": 2.15, "bonded": "Pt to 1 Si; C to 1 Si"}, "top": {"eV_against_the_top_on_the_structures_mesh": 0.0, "parting_Pt1–C6_Å": 2.29, "bonded": "Pt to 1 Si; C to 1 Si (×2)"}, "after": {"eV_against_the_top_on_the_structures_mesh": -0.16, "parting_Pt1–C6_Å": 2.57, "bonded": "Pt to 1 Pt and 2 Si; C to 1 Si (×2)"}}, "at_the_top": {"bonds_to_the_slab_Å": {"Pt1–Si(s)": [2.27], "C6–Si(s)": [2.38], "C10–Si(s)": [1.92]}, "own_bonds_Å": {"Pt1–C2": 2.12, "Pt1–C6": 2.29, "Pt1–C12": 2.11, "C10–C12": 1.53, "C12–C14": 1.53, "C14–C17": 1.55, "Pt1–C20": 2.3, "C17–C20": 1.52, "Pt1–C22": 2.38, "C20–C22": 1.39, "C22–C24": 1.51, "C10–C27": 1.53, "C24–C27": 1.53}, "bader_charge_e": -1.06, "bader_charges_e": {"Pt1": -0.1, "C2": -0.11, "C6": -0.29, "C10": -0.62, "C12": -0.08, "C14": 0.05, "C17": 0.05, "C20": -0.06, "C22": -0.08, "C24": 0.04, "C27": 0.04}, "work_function_eV": {"clean": 5.07, "with_it": 4.28}, "largest_move_of_a_slab_atom_Å": 0.1, "wavenumbers_cm-1": "56i 43 44 91 98 109 123 135 149 177 181 185 199 219 234 264 316 336 357 391 419 480 492 542 616 646 679 694 748 776 780 789 796 816 840 856 859 934 952 969 996 1011 1054 1077 1088 1097 1148 1169 1174 1186 1200 1213 1226 1248 1267 1307 1312 1329 1340 1367 1392 1400 1405 1410 1412 1431 1436 1458 1493 2845 2879 2884 2906 2929 2935 2939 2941 2943 2966 2974 2994 3014 3020 3027 3030 3031 3047", "structure_Å": "Pt1 0.00 0.00 1.93; C2 -0.39 1.98 2.57; H3 0.40 2.67 2.24; H4 -0.41 1.95 3.67; H5 -1.36 2.34 2.19; C6 2.25 0.44 1.88; H7 2.32 0.18 2.94; H8 2.91 -0.23 1.31; H9 2.59 1.47 1.78; C10 -2.40 -1.74 1.79; H11 -3.51 -1.77 1.71; C12 -2.02 -0.39 2.40; H13 -2.63 0.39 1.93; C14 -2.19 -0.30 3.92; H15 -2.25 0.76 4.19; H16 -3.17 -0.74 4.22; C17 -1.04 -0.96 4.73; H18 -1.34 -1.95 5.10; H19 -0.83 -0.35 5.62; C20 0.24 -1.11 3.93; H21 1.12 -0.60 4.33; C22 0.45 -2.09 2.97; H23 1.48 -2.25 2.63; C24 -0.48 -3.25 2.67; H25 -0.30 -4.02 3.45; H26 -0.15 -3.71 1.73; C27 -1.99 -2.98 2.60; H28 -2.46 -3.87 2.16; H29 -2.42 -2.89 3.61; Si(s) 0.86 0.79 -0.03; Si(s) -1.76 -1.81 -0.02"}}, "doubts": ["Some of these results are doubtful; see the notes after them."], "notes_on_the_results": {"doubts": ["On PET-MAD the molecule broke as it landed in 43 of 112 tries, so it probably also has a faster way to split than this one."]}, "run_times": ["a search for a fragment's poses with the learned potential PET-MAD (125 atoms): 1,815 s on 16 vCPUs (Intel Xeon).", "a search for a step's saddles with the learned potential PET-MAD (125 atoms): 4,139 s on 16 vCPUs (Intel Xeon).", "rev-vdW-DF2 search for a saddle and its ends in our DFT code, with the learned potential PET-MAD choosing the steps, 4 runs (125 atoms): 803 to 2,724 s each on 16 vCPUs (AMD EPYC, Intel Xeon).", "rev-vdW-DF2 relaxation of a slab in our DFT code (96 atoms): 43 s on 16 vCPUs (AMD EPYC).", "rev-vdW-DF2 single point on a slab in our DFT code, with a search for lower electronic states, 3 runs (96 to 125 atoms): 36 to 519 s each on 16 vCPUs (AMD EPYC, Intel Xeon).", "r²SCAN+rVV10 single point on a slab in our DFT code, with a search for lower electronic states, 2 runs (96 to 125 atoms): 139 to 294 s each on 16 vCPUs (AMD EPYC, Intel Xeon).", "optB88-vdW single point on a slab in our DFT code, with a search for lower electronic states, 2 runs (96 to 125 atoms): 39 to 105 s each on 16 vCPUs (AMD EPYC).", "RPBE single point on a slab in our DFT code, with a search for lower electronic states, 2 runs (96 to 125 atoms): 25 to 62 s each on 16 vCPUs (AMD EPYC, Intel Xeon).", "searches for saddles and their ends with a learned potential, and not DFT (125 atoms): 10 s on one shared H100.", "rev-vdW-DF2 force constants of an adsorbate by finite differences in our DFT code, 5 runs (125 atoms): 811 to 1,685 s each on 16 vCPUs (AMD EPYC, Intel Xeon)."]}